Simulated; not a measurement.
{"formula": "C12H12N2", "space_group": "P-1", "property": "spin–orbit splittings at the band edges", "method": {"name": "r²SCAN with spin–orbit coupling", "program": "dft", "known_error": "In our tests on 11 semiconductors with no atom heavier than tellurium, r²SCAN's split-off energies were typically 5% under the measured ones (in Carrier and Wei, arXiv:cond-mat/0403409), while its gaps are usually too narrow, and its spin splittings have had only one test against measurement (Sakano et al., arXiv:1205.3005)."}, "notes": ["The bands, and so the gap, were made self-consistent with spin–orbit coupling, with no atom moved.", "The crystal has an inversion, which with time reversal keeps every level twofold, so no band's spins are split.", "Coordinates of k are in the reciprocal axes of the conventional cell.", "The remaining notes are on the crystal's structure and ground state.", "In a crystal of molecules, the gap in r²SCAN+rVV10 was typically 35 to 45% narrower than by G₀W₀ in our tests."], "values": {"r²SCAN_gap_without_the_coupling_eV": 3.17, "r²SCAN_gap_with_the_coupling_eV": 3.17, "valence_top_at": "zone-boundary point k = (0.5, −0.5, 0)", "conduction_bottom_at": "zone-boundary point k = (0.5, −0.5, 0)", "valence_spin_splitting_meV": 0, "valence_spin_splitting_coefficient_α_eV_Å": 0, "conduction_spin_splitting_meV": 0, "conduction_spin_splitting_coefficient_α_eV_Å": 0}, "structure": {"cell": {"a": 5.789, "b": 7.872, "c": 10.412, "alpha": 95.81, "beta": 90.9, "gamma": 95.17}, "sites": [["C", "2i", 0.0181, 0.2943, 0.0911], ["C", "2i", 0.0744, 0.3437, 0.3214], ["C", "2i", 0.1439, 0.2695, 0.2003], ["C", "2i", 0.1726, 0.6091, 0.8984], ["C", "2i", 0.2231, 0.5366, 0.7765], ["C", "2i", 0.2689, 0.1002, 0.649], ["C", "2i", 0.3013, 0.7748, 0.2397], ["C", "2i", 0.3213, 0.0738, 0.7758], ["C", "2i", 0.3539, 0.7499, 0.3671], ["C", "2i", 0.376, 0.2175, 0.4392], ["C", "2i", 0.431, 0.1888, 0.5765], ["C", "2i", 0.4639, 0.863, 0.1681], ["H", "2i", 0.0707, 0.2399, -0.0027], ["H", "2i", 0.1509, 0.4021, 0.5137], ["H", "2i", 0.1009, 0.0511, 0.6059], ["H", "2i", 0.1332, 0.7246, 0.1976], ["H", "2i", 0.195, 0.0022, 0.83], ["H", "2i", 0.2743, 0.5864, 0.9819], ["H", "2i", 0.2267, 0.6826, 0.4235], ["H", "2i", 0.294, 0.1968, 0.1937], ["H", "2i", 0.3666, 0.457, 0.7633], ["H", "2i", 0.3309, 0.0935, 0.3827], ["H", "2i", 0.4236, 0.8824, 0.0687], ["H", "2i", 0.4692, 0.7223, 0.6032], ["N", "2i", 0.1044, 0.5572, 0.669], ["N", "2i", 0.1807, 0.3198, 0.4339]], "relaxed_in": "r²SCAN+rVV10", "starting_structure": "a measured one from the Crystallography Open Database"}, "ground_state": {"method": "r²SCAN+rVV10", "program": "dft", "energy_above_hull_meV_per_atom": 158, "magnetic_order": "none"}, "notes_on_the_results": {"notes": ["Without the coupling, neither edge is a threefold level that lies clear of the other bands, so no split-off energy is given.", "The remaining notes are on the crystal's structure and ground state.", "Its volume ends 5% smaller than in the measured structure from which it began. The calculation leaves out thermal and zero-point expansion."]}, "run_times": {"this_property": ["r²SCAN single point, 2 runs (52 atoms): 7 s (24 k-points) and 30 s (96 k-points) on 16 vCPUs.", "r²SCAN single point with band energies, 3 runs (52 atoms, 24 k-points): from 11 s (bands at 30 k-points) to 20 s (bands at 45 k-points) on 16 vCPUs, summing to 47 s.", "r²SCAN+SOC single point with band energies (52 atoms, 24 k-points, with a search for the band edges over many further k-points): 20 s on 16 vCPUs (AMD EPYC).", "Together these used 28 vCPU-minutes."]}}